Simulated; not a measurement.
{"formula": "V6Ga2C", "space_group": "I4/mmm", "property": "surface energy and work function", "of": {"face": "(1 0 1)", "termination": "V, with V2Ga at 0.14 Å beneath it as cut"}, "method": {"name": "r²SCAN on a slab", "program": "dft", "known_error": "In our r²SCAN tests on four faces of Fe and Ni, work functions were 0.25 to 1.0 eV too low, and Fe's mean surface energy matched measurement; other magnets' are untested."}, "notes": ["The slab was started in the crystal's magnetic order, and no other was tried at the face.", "The surface stress is rough: in our test on one face of a metal, it went from 0.8 to 1.9 N/m with the mesh and the thickness.", "The moments are sizes, for each element's outermost atoms, however deep those lie. Each is within a sphere whose radius is about 0.4 of its atom's shortest bond, so a change in that bond at the face changes the value by that alone.", "The cut breaks 27.0 V–V (2.53 to 3.04 Å) and 23.1 V–Ga (2.68 to 2.88 Å) bonds per nm², for the two new faces together.", "The slab is bare and stoichiometric. A learned potential (PET-OMat) chose its cut and starting positions, from which r²SCAN relaxed it. A reconstruction may have been missed, and no other thickness was tried."], "caution": "The crystal's structure or ground state is in some doubt; see the notes after the results.", "values": {"surface_energy_J_per_m2": 2.49, "work_function_eV": 4.33, "tensile_surface_stress_averaged_over_directions_N_per_m": 6.0, "outer_atoms_move_out_from_slab_middle_A": {"V": 0.22}, "moment_within_spheres_of_topmost_atoms_μB": {"V": 0.0}, "their_moment_within_spheres_in_the_crystal_μB": {"V": 0.0}}, "structure": {"cell": {"a": 5.741, "c": 6.994}, "sites": [["V", "4e", 0, 0, 0.2824], ["V", "8h", 0.2516, 0.2516, 0], ["Ga", "4d", 0, 0.5, 0.25], ["C", "2a", 0, 0, 0]], "relaxed_in": "r²SCAN", "starting_structure": "a calculated one from the Alexandria database", "slab": {"atoms": 27, "thickness_A": 13.3, "surface_cell": {"a": 5.36, "b": 5.36, "gamma": 64.8}}}, "ground_state": {"method": "r²SCAN", "program": "dft", "energy_above_hull_meV_per_atom": 62, "magnetic_order": "antiferromagnetic"}, "notes_on_the_results": {"notes": ["The remaining notes are on the crystal's structure and ground state.", "The crystal's relaxation began in space group Immm with 9 atoms in the primitive cell, and ended within 0.03 Å of the higher symmetry of space group I4/mmm.", "DFT often gives a metal weak moments that the real one lacks, so this one's may not be real."]}, "run_times": {"this_property": ["The learned potential PET-OMat, first guess at the structure, which DFT may not use (9 atoms): 10 s on 4 vCPUs (AMD EPYC).", "The learned potential PET-OMat, screening and relaxations of candidate slabs, 3 runs (at most 96 atoms): from 29 s (1 face) to 3.1 min (12 faces) on 16 vCPUs (AMD EPYC), summing to 4.4 min.", "r²SCAN relaxation in a fixed cell (27 atoms, 49 k-points, spin-polarised, cell with vacuum, 8 steps): 20 min on 16 vCPUs (AMD EPYC).", "r²SCAN relaxation in a fixed cell, 2 runs (27 atoms, 49 k-points, spin-polarised, cell with vacuum): 41 min (5 steps) and 45 min (9 steps) on 32 vCPUs (AMD EPYC).", "r²SCAN single point, 6 runs (spin-polarised): from 42 s (9 atoms, 1,936 k-points) to 5.0 min (27 atoms, 121 k-points, cell with vacuum) on 16 vCPUs (AMD EPYC), summing to 13 min.", "r²SCAN relaxation in a fixed cell, with its SCF unconverged, 2 runs (27 atoms, 49 k-points, spin-polarised, cell with vacuum): 17 min and 21 min (4 steps) on 16 vCPUs (AMD EPYC).", "Together these used 66 vCPU-hours.", "These runs were for 3 cuts of its faces together."]}}